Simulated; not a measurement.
{"formula": "Cs3Zr2I9", "space_group": "P6_3/mmc", "property": "electronic permittivity and Born charges", "method": {"name": "HSE06 perturbation theory, with the ions held, on the structure from r²SCAN+rVV10", "program": "dft", "known_error": "In our tests of HSE06 on 19 crystals without moments, the electronic permittivity was typically 2% from the measured one, and at worst 35% too low."}, "notes": ["The indices and the reflectance, at normal incidence, hold well below the gap and above the vibrations, and the polarisability is by Clausius and Mossotti's relation. A single permittivity is a mean over directions, and the single index and the reflectance follow from the mean electronic permittivity. The principal indices are listed lowest first, and the birefringence is their spread.", "Tensors have x along a and y in the plane of a and b, and a Born tensor is that of the atom at its site's listed position, with a row for each direction of the field. An element's sites are numbered in the structure's order.", "The structure's stability wasn't tested in HSE06.", "The values leave out spin–orbit coupling."], "caution": "Some of these results are doubtful; see the notes after them.", "values": {"electronic_permittivity": 4.27, "refractive_index": 2.07, "principal_refractive_indices": [2.011, 2.011, 2.175], "birefringence": 0.163, "reflectance_below_the_gap": 0.121, "electronic_polarisability_Å3_per_formula_unit": 73.7, "electronic_permittivity_tensor": [[4.05, 0, 0], [0, 4.05, 0], [0, 0, 4.73]], "born_charges_e": [{"site": "Cs1", "mean": 1.28, "tensor": [[1.44, 0, 0], [0, 1.44, 0], [0, 0, 0.97]]}, {"site": "Cs2", "mean": 1.48, "tensor": [[1.37, 0, 0], [0, 1.37, 0], [0, 0, 1.7]]}, {"site": "Zr", "mean": 3.05, "tensor": [[2.94, 0, 0], [0, 2.94, 0], [0, 0, 3.27]]}, {"site": "I1", "mean": -1.08, "tensor": [[-0.71, 0, 0], [0, -1.57, 0], [0, 0, -0.97]]}, {"site": "I2", "mean": -1.18, "tensor": [[-0.81, 0, 0], [0, -1.39, -0.55], [0, -0.69, -1.34]]}]}, "structure": {"cell": {"a": 8.29, "c": 19.889}, "sites": [["Cs", "2b", 0, 0, 0.25], ["Cs", "4f", "1/3", "2/3", 0.0703], ["Zr", "4f", "1/3", "2/3", 0.6706], ["I", "6h", 0.4937, 0.9874, 0.25], ["I", "12k", 0.1677, 0.3354, 0.5884]], "relaxed_in": "r²SCAN+rVV10", "starting_structure": "a measured one from the Crystallography Open Database"}, "ground_state": {"method": "r²SCAN+rVV10", "program": "dft", "energy_above_hull_meV_per_atom": 0, "magnetic_order": "none"}, "notes_on_the_results": {"notes": ["Where the gap without exact exchange is narrow or closed, as it is here, HSE06's electronic permittivity can be far off.", "The remaining notes are on the crystal's structure and ground state.", "At its size, the gap in r²SCAN+rVV10 is typically 20 to 40% too narrow, by our tests, and can be under half the real one."]}, "run_times": {"this_property": ["HSE06 single point (28 atoms, 18 k-points): 2.5 min on 16 vCPUs (Intel Xeon).", "HSE06 DFPT permittivity and Born charges with their ground state (28 atoms, 18 k-points, further k-points of its own for the field's response): 13 min on 32 vCPUs (Intel Xeon).", "Together these used 7.6 vCPU-hours."]}}